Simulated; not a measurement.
{"formula": "K3Na3SnBr8", "space_group": "R-3m", "property": "refractive index and optical absorption", "method": {"name": "r²SCAN+rVV10 by independent particles, moved to HSE06's gap, without excitons, local fields, phonons or spin–orbit coupling", "program": "dft", "known_error": "In our tests on 54 crystals with direct gaps over 1.2 eV, it missed the refractive index measured below the gap by 3% on average, while Abbe numbers were about a quarter too high, and absorption near the edge was often only half the measured."}, "notes": ["The onsets share the error of HSE06's gap. In our tests on 31 oxides and halides of Zn, Cd, Ga, In, Ge, Sn or Sb, HSE06's gap was nearly always narrower than the measured one, by 0.55 eV on average.", "Coordinates of k are in the reciprocal axes of the conventional cell.", "The remaining notes are on the crystal's structure and ground state.", "The gap of a halide in r²SCAN+rVV10 is typically 25 to 35% too narrow, by our tests."], "caution": "Some of these results are doubtful; see the notes after them.", "values": {"refractive_index_at_long_wavelengths": 1.79, "electronic_permittivity": 3.19, "refractive_index_at_589_nm": 1.84, "refractive_index_at_589_nm_by_polarisation": {"across c": 1.85, "along c": 1.83}, "birefringence_at_long_wavelengths": 0.011, "birefringence_at_589_nm": 0.012, "abbe_number": 19, "onset_of_direct_absorption_at_1_per_μm_eV": 4.12, "onset_above_band_gap_eV": 0.3, "onset_of_direct_absorption_at_10_per_μm_eV": 4.18, "direct_absorption_at_589_nm_per_μm": 0, "efficiency_of_an_ideal_solar_cell_0.5_μm_thick_by_direct_absorption_percent": 0.0}, "structure": {"cell": {"a": 8.624, "c": 22.29}, "sites": [["K", "9d", 0.5, 0, 0.5], ["Na", "9e", 0.5, 0, 0], ["Sn", "3a", 0, 0, 0], ["Br", "6c", 0, 0, 0.2592], ["Br", "18h", 0.167, 0.833, 0.074]], "relaxed_in": "r²SCAN+rVV10", "starting_structure": "a calculated one from the Alexandria database"}, "ground_state": {"method": "r²SCAN+rVV10", "program": "dft", "energy_above_hull_meV_per_atom": 22, "magnetic_order": "none"}, "notes_on_the_results": {"notes": ["Every transition is moved up by 0.51 eV, which makes the least direct gap 4.12 eV, as in HSE06. The band gap in HSE06 is 3.83 eV, and without phonons nothing is absorbed between the two.", "The transition across r²SCAN+rVV10's least direct gap, at the zone-boundary point k = (0, 0, 1.5), is allowed: its Kane energy 2|p|²/m is 1.29 eV, as a mean over polarisations (0.00 across c and 3.9 along c).", "Up to 11 eV, the mean ε₂, smoothed by 0.1 eV, has peaks of 3.1 at 4.7 eV, 4.3 at 6.4 eV and 4.4 at 9.0 eV.", "Spin–orbit coupling, which is left out, narrows the least direct gap by 0.07 eV, and may move the onsets by as much."]}, "run_times": {"this_property": ["HSE06 single point with band energies (15 atoms, 16 k-points, bands at 3 k-points): 29 s on 16 vCPUs (Intel Xeon).", "r²SCAN+rVV10 single point with independent-particle optics (15 atoms, 50 k-points, 145 bands, k·p interpolation between the k-points): 72 s on 4 vCPUs (Intel Xeon).", "r²SCAN+rVV10 single point with independent-particle optics (15 atoms, 50 k-points, 1 k-point for the optics, 40 empty bands): 45 s on 4 vCPUs (Intel Xeon).", "Together these used 16 vCPU-minutes."]}}